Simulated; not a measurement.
{"title": "A matched pair for the selective deposition of Ru: Ru(PhEt)(Et-chd), with no inhibitor, on Ru(0001) and on Si₂N₂O", "precursor": "Ru(PhEt)(Et-chd) [(1-ethyl-1,4-cyclohexadiene)(ethylbenzene)ruthenium]", "co-reactant": "H₂ [hydrogen]", "series": ["Selective deposition: each precursor, with no inhibitor, on two surfaces. The first is bare Ru(0001), and the second is amorphous Si₂N₂O with 1.7 NH₂, 3.4 OH and 3.4 NH per nm²", "Selective deposition: Ru(PhEt)(Et-chd) [(1-ethyl-1,4-cyclohexadiene)(ethylbenzene)ruthenium], with no inhibitor, on two surfaces. The first is bare Ru(0001), and the second is each member in turn"], "method": "Plane-wave PAW DFT, on periodic slabs. Learned potentials quenched any glass and proposed the poses and paths, and r²SCAN+rVV10 refined the lowest, so it gives the structures, bond lengths and charges. The other functionals' energies are single points on those structures, with hybrids only where the slab has a gap. A lower pose or path may exist, and only a few sorts of first reaction were searched.", "known_errors": "Such calculations failed our test of whether they predict a measured selectivity. A kinetic rule, which we fixed beforehand, turned their energies into a call of growth on one surface, on the other, or with no selectivity. It was right for 22 of 50 published cases (44%), where always saying “no selectivity” is right for 25. Of the 25 selective cases it got 6 and had 3 backwards, and it called 9 of the other 25 selective. Where all the functionals agreed it was right for 19 of 38. On 24 further cases it got 11, as does that same guess. This tests the slabs, the energies and that rule together, and says nothing of any one energy's accuracy. The simpler comparisons of rates that are given here weren't tested themselves, and neither they nor the methods' agreement should be read as a forecast of whether or where a film grows. Each surface is one small, ideal patch, which is taken to stay as it is. A rate is that of the most reactive site that was found, however scarce, so a face with few such sites can seem as reactive as one with many. Steps, grain boundaries, dirt, later reactions, the precursor's decomposition in the gas and the growth of nuclei are left out, so a ratio of first steps' rates isn't a film's selectivity. This method's transition states missed our check against measurements: r²SCAN+rVV10 put 18 of 19, mostly of small molecules on silicon and metals, lower against the gas than experiments do, and was off by 0.38 eV on average (76% of their mean size, or 3.7 decades in a rate at 250 °C), and rev-vdW-DF2 by 0.30 eV (59%). A second check judged r²SCAN+rVV10's mean errors by pass marks that we fixed beforehand. Its measurements are mostly of small molecules, and its desorptions mostly of weakly bound ones, near 200 K. The 55 free-energy barriers to desorption from metals were 22% off, mostly too high, which passes, but is no better than guessing one value for all (rev-vdW-DF2 was 30% off, mostly too low, and misses). Without Au and Ag r²SCAN+rVV10's error is 32%, which would miss. The 31 on bare oxides and graphite were 18% off, which passes (rev-vdW-DF2 was 29% off, and misses). The 20 prefactors of desorption were 1.5 decades off, mostly too high, which only just passes, but is no better than guessing one value for all. The 16 free-energy barriers to a first reaction on metals were 26% off, mostly too low, which misses (rev-vdW-DF2 was 26% off, mostly too low, and misses). The 14 free-energy barriers to a layer's decomposition on metals were 51% off, mostly too high, which misses, and is no better than guessing one value for all (rev-vdW-DF2 was 50% off, and misses). The worst was four times too high, in a perfect layer that left its fragments no free site, and 3 more layers gave no value. The 10 chances that a precursor reacts at a collision were 4.2 decades off, too high in 8, which misses, and is no better than guessing one value for all (rev-vdW-DF2 was 4.0 decades off, too high in 8, and misses). About half of those references are our estimates from the dose that saturates a face, whereas the calculation is for its best site. The 12 chances that H₂ or CH₄ reacts at a collision with a metal were 1.6 decades off, too high in 12, which passes (rev-vdW-DF2 was 1.0 decades off, too high in 10, and passes). The 43 full layers' densities were 27% off, which misses. On metals the outcome was right for 42 of 43 molecules that react on heating, and 18 of 27 that leave whole, which misses. Another 5 of its slowest cases hadn't ended. No rate was checked for a precursor of Mo, Ru or Hf, on a native oxide, or for any precursor on a layer. The Si₂N₂O slab isn't in its lowest form. The values here count from the slab as it was prepared, unless they say otherwise.", "definitions": "Energies are electronic ones, in eV, with no zero-point term. A binding energy, a top and a reaction energy count from the surface and the molecule apart, and are negative where they lie lower. A reaction's top is its highest saddle, or what stands in for one, and its products may lie higher still. Its barrier is that top above the whole molecule's bound state, as it's given. No barrier was searched between that state and the gas or a path's start, so the desorption barrier is taken as the binding's size. A reaction's values are those of the site where its path was followed, and its product may lie lower at another. A table of the fastest reaction's rates takes each method's own fastest at each temperature. A star marks what is bound to the surface, and ·H a molecule or ligand that has taken up a hydrogen.", "rates": {"about": "Rates are by transition-state theory, from each named method's energies on r²SCAN+rVV10's structures, with a value for each temperature. The spread is the range of the methods' logarithms. rev-vdW-DF2 and optB88-vdW are close kin, so their agreement shows little. Gases are ideal, with their translation, rigid rotation, symmetry number and spin. Calculated vibrations are r²SCAN+rVV10's harmonic ones, of the whole molecule and of the surface's light atoms that it engages. A small imaginary one counts as real, and any under 50 cm⁻¹ is raised to that. Estimated vibrations come from a rule of ours, which turns a gas's rigid motions into soft vibrations and is fitted to calculated ones, so their prefactors are only typical ones. On 919 calculated states, most of them outside that fit, it misses the free energy's thermal part by 12% on average (about 13-fold in a rate at 280 °C), and by far more with bulky ligands, so it's shifted to match a like calculated state where there is one. Every site is taken to cover 0.2 nm², to match the calculated one, to ignore its neighbours and to trap each molecule that strikes it while it's empty. Desorption follows from that by detailed balance. “At once” marks a constant over kT/h, about 10¹³ s⁻¹, where this theory fails and no spread is given. A reaction's rate is how fast an unreacted site is converted for good, if that were its only reaction. A product can fall back until its by-product leaves, or until a further step uses it up, which is assumed to take a second. Only the time that a site spends unreacted is counted, so a rate can exceed that step's. An H atom that splits off an arriving molecule on a metal is assumed not to return. The rate includes the wait for a molecule, so it can't exceed the collisions, and methods that all reach that limit may still differ on the barrier. Tunnelling, other conformers and a weakly bound molecule's free gliding are left out, so the spread isn't the whole error. These are single steps on an ideal face, and not rates of growth.", "celsius": [150, 250, 350], "pressures_Pa": {"precursor": 10, "co-reactant": 100}}, "surfaces": {"Ru(0001)": {"is": "bare Ru(0001)", "work_function_eV": {"r²SCAN+rVV10": 5.15}}, "Si₂N₂O": {"is": "amorphous Si₂N₂O with 1.7 NH₂, 3.4 OH and 3.4 NH per nm²", "note": "This is one patch of 1.2 nm² of one glass, whose sites differ from each other and from other patches'. Its top has tetrahedra that share an edge, which may be unusually reactive.", "slab's_band_edges_from_the_vacuum_eV": {"r²SCAN+rVV10": {"highest_filled": -5.58, "lowest_empty": -1.13}, "HSE06-D3(BJ)": {"highest_filled": -6.24, "lowest_empty": -1.03}}}}, "precursor_on_the_clean_surfaces": {"Ru(0001)": {"cell": "1.01 nm², 64 atoms before the gas, 3×3 k-points and 510 eV", "doubts": ["Some of these results are doubtful; see the notes after them."], "whole_molecule": {"held_by": "4 bonds between its Ru and the face's Ru and 4 bonds between its C and the face's Ru", "shortest_distances_Å": {"its Ru to the face's Ru": 2.38, "its C to the face's Ru": 2.14}, "its_most_stretched_bond": "Ru–C, by 91%", "bader_charge_of_the_bound_molecule_e": -0.54, "binding_energy_eV": {"r²SCAN+rVV10": -3.4, "rev-vdW-DF2": -2.82, "optB88-vdW": -2.79, "spread": "0.61 eV (18%)"}, "vibrations": "calculated", "desorption": {"log10_prefactor_per_second_at_250_C": 18.6, "log10_rate_constant_per_second": {"r²SCAN+rVV10": [-23.3, -15.2, -9.8], "rev-vdW-DF2": [-16.3, -9.6, -5.1], "optB88-vdW": [-16.0, -9.3, -4.9], "spread": [7.3, 5.9, 4.9]}}}, "fastest_reaction_by_r²SCAN+rVV10_at_250_C": {"equation": "Ru(PhEt)(Et-chd) → Ru(PhEt)* + Et-chd*", "doubts": ["Some of these results are doubtful; see the notes after them."], "sort": "scission of its Ru–Et-chd bond", "lengths_at_its_top_Å": {"Ru–C, parting": 2.86}, "bader_charge_of_the_gas's_atoms_at_its_end_e": -0.43, "barrier_eV": {"r²SCAN+rVV10": 1.29, "rev-vdW-DF2": 1.16, "optB88-vdW": 0.97, "spread": "0.32 eV (25%)"}, "top_eV": {"r²SCAN+rVV10": -2.11, "rev-vdW-DF2": -1.66, "optB88-vdW": -1.82, "spread": "0.45 eV (21%)"}, "reaction_energy_eV": {"r²SCAN+rVV10": -4.92, "rev-vdW-DF2": -4.2, "optB88-vdW": -4.24, "spread": "0.72 eV (15%)"}, "vibrations": "calculated", "log10_prefactor_per_second_at_250_C": 14.5, "notes_on_the_results": {"doubts": ["Its saddle is that of one stage of the reaction, and wasn't joined to the reactants and the product, so a higher one may lie on the way.", "On its path the molecule comes near its periodic image, so the values include that contact."]}}, "log10_rate_of_the_fastest_reaction_per_site_per_second": {"r²SCAN+rVV10": [-2.0, 1.2, 3.3], "rev-vdW-DF2": [-0.3, 2.5, 3.9], "optB88-vdW": [1.9, 3.9, 4.1], "spread": [3.9, 2.7, 0.8]}, "notes_on_the_results": {"doubts": ["The bound molecule comes within 2.3 Å of its periodic image, so its energy includes that contact.", "The bound molecule has a bond far longer than in the gas (Ru–C, by 91%), so it's only loosely called whole. Its binding, and the barriers that count from it, are those of a molecule that has already opened or partly come apart."]}}, "Si₂N₂O": {"cell": "1.18 nm², 115 atoms before the gas, 1×1 k-points and 540 eV", "doubts": ["Some of these results are doubtful; see the notes after them."], "whole_molecule": {"held_by": "no bond or hydrogen bond, going by distances", "shortest_distances_Å": {"its C to the face's H": 2.25}, "its_most_stretched_bond": "Ru–C, by 3%", "bader_charge_of_the_bound_molecule_e": 0.01, "binding_energy_eV": {"r²SCAN+rVV10": -0.98, "rev-vdW-DF2": -0.84, "optB88-vdW": -1.17, "HSE06-D3(BJ)": -1.08, "ωB97M-V": -1.12, "spread": "0.33 eV (34%)"}, "vibrations": "calculated", "desorption": {"log10_prefactor_per_second_at_250_C": 18.2, "log10_rate_constant_per_second": {"r²SCAN+rVV10": [7.9, 9.9, 11.2], "rev-vdW-DF2": [9.6, 11.3, 12.4], "optB88-vdW": [5.6, 8.1, 9.7], "HSE06-D3(BJ)": [6.7, 8.9, 10.4], "ωB97M-V": [6.2, 8.5, 10.1], "spread": [4.0, 3.2, 2.7]}}}, "fastest_reaction_by_r²SCAN+rVV10_at_250_C": {"equation": "O–H* + Ru(PhEt)(Et-chd) → O–Ru(PhEt)(Et-chd·H)*", "doubts": ["Some of these results are doubtful; see the notes after them."], "sort": "addition of the face's O–H to its Et-chd ligand and its Ru", "lengths_at_its_top_Å": {"O–H, parting": 1.66, "H–C, forming": 1.17, "Ru–O, forming": 2.79}, "bader_charge_of_the_gas's_atoms_at_its_end_e": 0.72, "barrier_eV": {"r²SCAN+rVV10": 1.56, "rev-vdW-DF2": 1.53, "optB88-vdW": 1.53, "HSE06-D3(BJ)": 1.75, "ωB97M-V": 1.77, "spread": "0.24 eV (15%)"}, "top_eV": {"r²SCAN+rVV10": 0.58, "rev-vdW-DF2": 0.7, "optB88-vdW": 0.36, "HSE06-D3(BJ)": 0.66, "ωB97M-V": 0.65, "spread": "0.34 eV (59%)"}, "reaction_energy_eV": {"r²SCAN+rVV10": -0.53, "rev-vdW-DF2": -0.27, "optB88-vdW": -0.68, "HSE06-D3(BJ)": -0.38, "ωB97M-V": -0.5, "spread": "0.41 eV (77%)"}, "vibrations": "calculated", "log10_prefactor_per_second_at_250_C": 12.1, "notes_on_the_results": {"doubts": ["By r²SCAN+rVV10 at 250 °C its product mostly falls back, so its rate rests on the assumed further step, and would be higher if that is quicker."]}}, "log10_rate_of_the_fastest_reaction_per_site_per_second": {"r²SCAN+rVV10": [-11.6, -12.5, -13.1], "rev-vdW-DF2": [-14.6, -14.9, -15.1], "optB88-vdW": [-9.8, -11.0, -11.9], "HSE06-D3(BJ)": [-13.3, -13.9, -14.3], "ωB97M-V": [-11.9, -12.7, -13.3], "spread": [4.8, 3.9, 3.2]}, "other_reactions": [{"equation": "O–H* + Ru(PhEt)(Et-chd) → O–Ru(Et-chd)(PhEt·H)*", "doubts": ["Some of these results are doubtful; see the notes after them."], "r²SCAN+rVV10": {"top_eV": 0.53, "reaction_energy_eV": 0.04}, "notes_on_the_results": {"doubts": ["At 250 °C its product mostly falls back.", "Its saddle is DFT's version of a proposed path's top, and wasn't joined to the reactants and the product, so a higher one may lie on the way.", "On its path the molecule comes near its periodic image, so the values include that contact.", "Its reaction energy is that of a lower form of the product, to which no way was calculated."]}}, {"equation": "N–H* + Ru(PhEt)(Et-chd) → N–Ru(PhEt)(Et-chd·H)*", "r²SCAN+rVV10": {"top_eV": 0.79, "reaction_energy_eV": 0.26}, "notes_on_the_results": {"doubts": ["At 250 °C its product mostly falls back."]}}, {"equation": "N–H* + Ru(PhEt)(Et-chd) → N–Ru(Et-chd)(PhEt·H)*", "doubts": ["Some of these results are doubtful; see the notes after them."], "r²SCAN+rVV10": {"top_eV": 1.07, "reaction_energy_eV": 0.26}, "notes_on_the_results": {"doubts": ["At 250 °C its product mostly falls back.", "On its path the molecule comes near its periodic image, so the values include that contact.", "A path with a saddle 0.17 eV lower was passed over, for its poorer product or its other stages."]}}, {"equation": "Ru(PhEt)(Et-chd) → Ru(PhEt)* + Et-chd", "doubts": ["Some of these results are doubtful; see the notes after them."], "r²SCAN+rVV10": {"top_eV": 1.67, "reaction_energy_with_the_by_product_in_the_gas_eV": 1.78}, "notes_on_the_results": {"doubts": ["Its top is a constrained structure, and no saddle."]}}], "notes_on_the_results": {"doubts": ["D3's coefficients for Ru switch near these structures, by a step of about 0.13 eV for each such atom, so HSE06-D3(BJ)'s values are less sure."]}}}, "co_reactant_on_the_clean_surface": {"Ru(0001)": {"cell": "1.01 nm², 64 atoms before the gas, 3×3 k-points and 510 eV", "doubts": ["Some of these results are doubtful; see the notes after them."], "whole_molecule": {"held_by": "2 bonds between its H and the face's Ru", "shortest_distances_Å": {"its H to the face's Ru": 1.7}, "its_most_stretched_bond": "H–H, by 28%", "bader_charge_of_the_bound_molecule_e": -0.07, "binding_energy_eV": {"r²SCAN+rVV10": -0.68, "rev-vdW-DF2": -0.51, "optB88-vdW": -0.43, "spread": "0.25 eV (37%)"}, "vibrations": "calculated", "desorption": {"log10_prefactor_per_second_at_250_C": 14.7, "log10_rate_constant_per_second": {"r²SCAN+rVV10": [7.1, 8.5, 9.5], "rev-vdW-DF2": [9.1, 10.2, 10.9], "optB88-vdW": [10.1, 11.0, 11.6], "spread": [3.0, 2.5, 2.1]}}}, "fastest_reaction_by_r²SCAN+rVV10_at_250_C": {"equation": "H₂ → H* + H*", "doubts": ["Some of these results are doubtful; see the notes after them."], "sort": "scission of its H–H bond", "lengths_at_its_top_Å": {"H–H, parting": 1.17}, "bader_charge_of_the_gas's_atoms_at_its_end_e": -0.56, "barrier_eV": {"r²SCAN+rVV10": 0.02, "rev-vdW-DF2": 0.03, "optB88-vdW": 0.04, "spread": "0.02 eV"}, "top_eV": {"r²SCAN+rVV10": -0.66, "rev-vdW-DF2": -0.48, "optB88-vdW": -0.38, "spread": "0.28 eV (42%)"}, "reaction_energy_eV": {"r²SCAN+rVV10": -1.38, "rev-vdW-DF2": -1.17, "optB88-vdW": -1.04, "spread": "0.34 eV (25%)"}, "vibrations": "calculated", "notes_on_the_results": {"doubts": ["By r²SCAN+rVV10 at 250 °C its H could return within a second, so its rate holds only if that H is carried off."]}}, "log10_rate_of_the_fastest_reaction_per_site_per_second": {"r²SCAN+rVV10": [6.3, 6.2, 6.2], "rev-vdW-DF2": [6.3, 6.2, 6.2], "optB88-vdW": [6.3, 6.2, 6.2], "spread": [0.0, 0.0, 0.0]}, "notes_on_the_results": {"doubts": ["The bound molecule has a bond far longer than in the gas (H–H, by 28%), so it's only loosely called whole."]}}}, "comparison": {"about": "These are calculated steps on ideal slabs, and no forecast of whether or where a film grows, even where the methods agree. A rule that we built on such steps called 22 of 50 published cases of selective deposition rightly (44%), where always saying “no selectivity” gets 25. What follows comes from the same states as the rates above. The precursor's uptake is how often an empty site gains it for at least a second. Where the bound molecule stays that long, every collision is assumed to count, less any that a calculated saddle before that state turns back. Otherwise it's the collisions times the chance of its likeliest reaction that leaves its central atom there. It has a range where a product can fall back or carry that atom off, or where the whole molecule, if it ignored its neighbours, would fill most sites but leaves within a second, as the further step that uses that state up takes a second or no time. Where r²SCAN+rVV10 has a by-product leave within that second, its calculated exit is the further step, and gives no range.", "log10_of_the_precursor's_uptake_on_Ru(0001)_over_that_on_Si₂N₂O": {"r²SCAN+rVV10": ["13.5 to 15.8", "12.3 to 16.6", "11.4 to 17.2"], "rev-vdW-DF2": ["15.2 to 18.8", "13.6 to 19.1", "12.4 to 19.2"], "optB88-vdW": ["10.4 to 13.9", "9.8 to 15.1", "9.3 to 15.9"], "spread": [4.9, 4.0, 3.3]}, "at_250_C": "By r²SCAN+rVV10, on Ru(0001) the precursor binds by 3.4 eV and stays, and is assumed to be taken up at every collision, which is an upper limit, as any barrier on its way in is left out. On Ru(0001) its bound state already has a bond far longer than in the gas, and so is partly reacted. On Si₂N₂O the precursor is taken up by reacting (O–H* + Ru(PhEt)(Et-chd) → O–Ru(PhEt)(Et-chd·H)*), at under 10^-10 s⁻¹, or at very roughly 10^-8 s⁻¹ if the product of another path (O–H* + Ru(PhEt)(Et-chd) → O–Ru(Et-chd)(PhEt·H)*), which can fall back, is used up at once. On Si₂N₂O that reaction may have an easier way than the one that is given, so the rate may be too low. Its calculated uptake is at least tenfold faster on Ru(0001) by all 3 methods."}}